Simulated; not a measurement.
{"material": "amorphous SiO₂/largely crystalline HfO₂ with an oxide layer of 50% Ba and 50% La, at 3.6×10¹⁴ cations/cm²", "family": "thinner and thicker dipole layers between amorphous silica and largely crystalline hafnia", "design": {"dopant": "La", "codopant": "Ba", "share": 50, "cations": 4}, "added_cations_1e14_per_cm2": {"Ba": 1.81, "La": 1.81}, "method": "Learned potentials made this structure. NEP89 quenched the two films, and PET-MAD relaxed them, and then, with every mass set to 25 u, melted the middle of the stack at 5000 K, held it at 3200 K for 4.5 ps, cooled it to 1400 K in 9 ps and then to 100 K, and relaxed it. r²SCAN at 500 eV (PAW, Γ point, dipole correction) then relaxed it for up to 12 steps, towards 0.12 eV/Å. Atoms tagged 0 stayed where the potentials put them, and those tagged 2 moved as one body. The undoped stacks' and crystalline oxides' values were calculated beforehand in the DFT code, with the same PAW files. A threshold shift is the vacuum step of a blank, which is the same stack with a layer of HfO₂, less this stack's. The blank's layer has as many cations as this one. What HSE06 adds to the blank is taken from a blank with eight. No cell was tested for whether bonds still join the silica to the hafnia.", "check_against_measurements": "At this dose the method failed its check. With La, Al and Y, mean shifts from the blank were 0.165 V off, where predicting no shift gives 0.166, though the three came out in the measured order. From the stack with no layer, which wasn't the check's zero, they were 0.05 V off. The measured values were interpolated or scaled from other doses, and the other elements and quantities are unchecked at this one. No measured shift was compared for Ba. Measured with La alone, in other stacks: −55 mV for each 10¹⁴/cm² (Suarez-Segovia et al., IEEE Electron Device Letters), and −0.35 V from a cap of unknown dose (Sato et al., VLSI Symposium 2008).", "limits": "There is no silicon channel, gate metal or fixed charge, and the layer was put at the interface by hand. The potentials have no explicit long-range electrostatics. PET-MAD's energies favour large dipoles more than r²SCAN's do, so it probably exaggerates differences between layers. The slab's free faces can set its gap. The melt's height is fixed by an assumed volume for each oxide, which the added thickness mostly repeats.", "note": "This is one small glass. Its step scatters from glass to glass by 0.6 to 1.2 V, depending on the layer, so only the mean of many is a prediction. A state's shares are as the DFT code divides it among the atoms, and another division would give other shares.", "zero_of_the_shifts": "The blank only adds HfO₂ to HfO₂, which should shift nothing, yet its vacuum step lies 0.21 ± 0.05 V from that of the stack with no layer, for an unknown cause. So the zero of these shifts is unsure by about that much, and those from the blank were mostly more negative than the measured ones.", "threshold_shift_of_all_cells_V": {"mean": -0.642, "standard_error": 0.069, "cells": 128, "mean_from_the_stack_with_no_layer": -0.429}, "r2SCAN": {"vacuum_step_hafnia_less_silica_eV": 0.38, "slab_gap_eV": 3.572, "highest_filled_state_shares": {"O": 0.95, "Si": 0.0, "Hf": 0.05, "Ba": 0.0, "La": 0.0}, "lowest_empty_state_shares": {"O": 0.72, "Si": 0.25, "Hf": 0.0, "Ba": 0.02, "La": 0.0}, "threshold_shift_V": -1.187, "largest_force_left_eV_per_angstrom": 0.099, "dopants": {"Ba": {"effective_coordination_number": 4.6, "oxygen_bond_angstrom": 2.697, "share_of_its_oxygens_on_Si": 0.2, "share_of_its_oxygens_on_Hf": 0.9}, "La": {"effective_coordination_number": 3.93, "oxygen_bond_angstrom": 2.333, "share_of_its_oxygens_on_Si": 0.0, "share_of_its_oxygens_on_Hf": 0.86}}, "Si_O_Si_bridges": 47, "oxygens_on_one_Si": 2, "O_O_bonds": 0}, "HSE06_on_that_structure": {"vacuum_step_hafnia_less_silica_eV": 0.335, "slab_gap_eV": 4.475}, "structure_from_the_learned_potentials": {"cell_angstrom": [10.5, 10.5, 28.0], "elements": "O Si Si O O Si Si O O Si O O Si O O O O O Si O O O O O O O O O Si O O Si O O O Si Si O O O Si O O O Si O O Si O O Si Si Si O Si O O O O Si O O Si Si Si O Si Si O O O O Hf Hf O Hf Hf O O O Hf Hf O O O O O O O O O O Hf O O O Hf Hf Hf O O O O O O Hf O Hf O O O O O O O O O Hf Hf Hf O O O Hf O O O Hf O O Hf Hf Hf O O Hf O O Hf O O Hf O Hf Ba Ba O La O O O O La", "tags": "100010111110100100110000101010101110111100001000010111000110101000100110121112112212122212122221121221112221121211222221211111121211212222111122111111111", "positions_angstrom": [[10.179, 0.098, 9.905], [2.773, 7.508, 6.066], [5.548, 6.995, 6.87], [3.584, 1.217, 7.812], [2.616, 1.738, 10.406], [3.217, 6.475, 8.577], [10.448, 5.042, 10.577], [2.312, 2.705, 13.069], [4.231, 10.24, 10.026], [4.479, 9.933, 11.615], [8.296, 2.514, 9.195], [2.497, 7.604, 7.666], [2.301, 1.498, 12.018], [8.548, 8.969, 5.908], [0.393, 4.509, 6.645], [10.153, 8.969, 12.065], [6.854, 7.806, 7.382], [10.115, 5.268, 9.008], [3.84, 1.22, 9.425], [4.397, 8.373, 12.049], [9.142, 8.653, 8.479], [6.147, 5.694, 6.109], [2.276, 0.732, 5.679], [8.913, 0.657, 7.446], [1.481, 4.564, 10.91], [10.33, 0.14, 5.301], [0.817, 0.792, 12.158], [8.212, 4.478, 7.352], [10.074, 10.496, 11.519], [4.796, 1.503, 5.529], [9.303, 4.015, 11.116], [2.027, 4.667, 6.599], [2.898, 6.635, 10.136], [8.634, 0.377, 12.112], [5.117, 2.181, 9.763], [0.05, 9.358, 8.899], [5.376, 3.772, 9.55], [3.392, 0.32, 12.451], [5.989, 10.432, 12.048], [1.845, 7.885, 12.418], [6.69, 4.342, 6.81], [7.545, 0.778, 5.185], [4.416, 7.71, 5.914], [2.776, 3.269, 6.189], [7.24, 0.706, 11.37], [5.593, 3.934, 7.952], [2.401, 5.958, 5.631], [9.656, 5.201, 7.461], [9.346, 6.672, 6.85], [7.219, 2.32, 11.597], [8.824, 0.057, 5.914], [2.952, 5.266, 11.03], [0.603, 7.845, 11.389], [0.895, 8.36, 9.87], [1.202, 10.078, 6.006], [2.55, 5.073, 8.087], [4.798, 6.534, 8.231], [10.309, 6.45, 11.365], [4.12, 4.409, 10.333], [6.364, 1.635, 5.942], [6.733, 4.372, 10.23], [6.475, 1.238, 7.524], [7.946, 3.341, 10.554], [3.366, 1.736, 6.296], [7.773, 1.135, 8.508], [0.888, 9.844, 7.597], [3.331, 7.424, 12.937], [8.456, 7.984, 7.174], [6.737, 3.186, 5.697], [3.439, 5.815, 12.484], [7.336, 0.245, 9.804], [1.851, 8.677, 5.413], [6.489, 0.804, 17.115], [4.64, 2.119, 22.389], [1.003, 6.66, 17.624], [8.016, 8.583, 18.438], [0.857, 2.964, 18.797], [2.889, 0.971, 22.813], [3.58, 7.69, 14.462], [9.898, 3.902, 14.623], [2.887, 10.037, 21.286], [6.392, 10.035, 21.284], [10.201, 1.263, 14.838], [4.639, 3.372, 20.807], [6.12, 7.37, 18.321], [6.392, 8.662, 22.754], [9.89, 8.662, 22.765], [8.15, 8.624, 20.802], [8.44, 6.806, 17.609], [2.887, 6.224, 22.814], [6.441, 9.854, 19.161], [4.64, 0.648, 20.998], [9.887, 4.782, 21.29], [8.139, 5.9, 20.994], [6.39, 0.97, 22.812], [3.328, 7.412, 18.119], [8.309, 2.956, 18.794], [4.639, 7.37, 22.386], [6.747, 5.632, 17.418], [1.131, 8.624, 20.802], [8.142, 3.374, 20.805], [4.719, 9.916, 17.033], [6.423, 4.511, 19.172], [9.918, 9.146, 18.897], [1.138, 0.651, 20.997], [2.886, 4.783, 21.292], [4.638, 5.897, 20.999], [4.684, 3.205, 18.639], [10.07, 7.874, 15.054], [6.391, 3.412, 22.76], [2.901, 9.797, 19.146], [8.142, 0.651, 20.994], [4.701, 4.744, 17.253], [6.914, 1.781, 15.304], [1.138, 3.373, 20.81], [2.885, 8.663, 22.754], [6.389, 6.222, 22.813], [8.142, 2.118, 22.388], [6.389, 4.784, 21.289], [8.801, 2.433, 15.664], [4.64, 8.622, 20.802], [2.228, 4.554, 15.73], [2.752, 4.558, 19.054], [2.786, 5.629, 17.398], [6.378, 2.036, 18.786], [1.561, 9.653, 16.955], [2.77, 2.039, 18.619], [8.141, 7.37, 22.385], [0.327, 2.965, 16.862], [9.885, 3.41, 22.764], [1.285, 8.475, 18.528], [3.051, 0.623, 17.222], [1.136, 7.371, 22.387], [9.934, 1.808, 19.325], [9.886, 6.218, 22.814], [9.89, 10.032, 21.288], [9.889, 0.967, 22.815], [1.137, 5.898, 20.998], [4.718, 8.721, 18.707], [9.887, 4.407, 19.168], [8.415, 1.45, 17.375], [1.196, 2.896, 14.964], [2.889, 3.413, 22.765], [1.138, 2.117, 22.392], [4.9, 3.623, 14.827], [6.144, 8.275, 14.881], [7.47, 9.503, 16.762], [9.92, 5.887, 16.025], [8.098, 4.047, 16.985], [6.456, 5.901, 15.494], [2.373, 1.316, 15.508], [4.693, 1.994, 16.936], [0.735, 9.628, 14.753]]}, "structure_after_r2SCAN": {"cell_angstrom": [10.5, 10.5, 28.0], "elements": "O Si Si O O Si Si O O Si O O Si O O O O O Si O O O O O O O O O Si O O Si O O O Si Si O O O Si O O O Si O O Si O O Si Si Si O Si O O O O Si O O Si Si Si O Si Si O O O O Hf Hf O Hf Hf O O O Hf Hf O O O O O O O O O O Hf O O O Hf Hf Hf O O O O O O Hf O Hf O O O O O O O O O Hf Hf Hf O O O Hf O O O Hf O O Hf Hf Hf O O Hf O O Hf O O Hf O Hf Ba Ba O La O O O O La", "tags": "100010111110100100110000101010101110111100001000010111000110101000100110121112112212122212122221121221112221121211222221211111121211212222111122111111111", "positions_angstrom": [[10.196, 0.069, 9.92], [2.773, 7.508, 6.066], [5.548, 6.995, 6.87], [3.584, 1.217, 7.812], [2.723, 1.626, 10.346], [3.217, 6.475, 8.577], [10.456, 5.017, 10.576], [2.699, 2.45, 13.021], [4.384, 10.144, 9.879], [4.581, 9.762, 11.466], [8.293, 2.514, 9.187], [2.497, 7.604, 7.666], [2.438, 1.318, 11.938], [8.548, 8.969, 5.908], [0.393, 4.509, 6.645], [10.295, 8.952, 12.075], [6.854, 7.806, 7.382], [10.115, 5.268, 9.008], [3.947, 1.145, 9.387], [4.554, 8.176, 11.786], [9.142, 8.653, 8.479], [6.147, 5.694, 6.109], [2.276, 0.732, 5.679], [8.913, 0.657, 7.446], [1.472, 4.483, 10.895], [10.33, 0.14, 5.301], [0.874, 0.874, 12.058], [8.212, 4.478, 7.352], [10.152, 10.484, 11.552], [4.796, 1.503, 5.529], [9.293, 4.016, 11.117], [2.027, 4.667, 6.599], [2.875, 6.557, 10.125], [8.683, 0.31, 12.106], [5.208, 2.123, 9.737], [0.05, 9.358, 8.899], [5.39, 3.724, 9.546], [3.377, -0.003, 12.269], [6.02, 10.372, 11.983], [1.979, 7.824, 12.276], [6.69, 4.342, 6.81], [7.545, 0.778, 5.185], [4.416, 7.71, 5.914], [2.776, 3.269, 6.189], [7.295, 0.643, 11.362], [5.593, 3.934, 7.952], [2.401, 5.958, 5.631], [9.656, 5.201, 7.461], [9.346, 6.672, 6.85], [7.26, 2.26, 11.6], [8.824, 0.057, 5.914], [2.95, 5.169, 11.002], [0.675, 7.815, 11.338], [0.908, 8.322, 9.809], [1.202, 10.078, 6.006], [2.55, 5.073, 8.087], [4.798, 6.534, 8.231], [10.352, 6.435, 11.34], [4.092, 4.319, 10.264], [6.364, 1.635, 5.942], [6.726, 4.332, 10.254], [6.475, 1.238, 7.524], [7.952, 3.313, 10.567], [3.366, 1.736, 6.296], [7.773, 1.135, 8.508], [0.888, 9.844, 7.597], [3.475, 7.344, 12.76], [8.456, 7.984, 7.174], [6.737, 3.186, 5.697], [3.495, 5.72, 12.423], [7.384, 0.216, 9.784], [1.851, 8.677, 5.413], [6.961, 0.108, 17.039], [5.113, 1.411, 22.258], [1.466, 5.982, 17.62], [8.472, 7.867, 18.302], [1.304, 2.248, 18.688], [3.362, 0.263, 22.682], [3.697, 7.741, 14.26], [10.307, 3.242, 14.49], [3.36, 9.328, 21.154], [6.866, 9.327, 21.153], [10.651, 0.621, 14.728], [5.113, 2.664, 20.676], [6.598, 6.667, 18.244], [6.865, 7.954, 22.623], [10.363, 7.953, 22.634], [8.624, 7.916, 20.671], [8.862, 6.127, 17.385], [3.361, 5.515, 22.683], [6.906, 9.174, 19.004], [5.113, -0.061, 20.867], [10.36, 4.073, 21.159], [8.612, 5.192, 20.863], [6.864, 0.262, 22.681], [3.846, 6.766, 17.82], [8.766, 2.299, 18.653], [5.112, 6.662, 22.254], [7.164, 4.952, 17.258], [1.605, 7.916, 20.671], [8.615, 2.666, 20.674], [5.19, 9.219, 16.885], [6.89, 3.828, 19.023], [10.379, 8.438, 18.758], [1.612, -0.057, 20.865], [3.359, 4.075, 21.161], [5.111, 5.189, 20.868], [5.148, 2.51, 18.534], [10.635, 7.131, 14.851], [6.864, 2.704, 22.629], [3.392, 9.095, 19.017], [8.615, -0.058, 20.862], [5.126, 4.015, 17.139], [7.34, 1.06, 15.169], [1.612, 2.664, 20.678], [3.358, 7.955, 22.622], [6.863, 5.514, 22.681], [8.615, 1.409, 22.256], [6.863, 4.076, 21.158], [9.204, 1.761, 15.514], [5.114, 7.914, 20.671], [2.591, 3.981, 15.665], [3.25, 3.864, 18.976], [3.238, 4.953, 17.336], [6.853, 1.348, 18.69], [2.006, 9.026, 16.867], [3.217, 1.343, 18.475], [8.614, 6.662, 22.254], [0.725, 2.338, 16.761], [10.358, 2.702, 22.632], [1.744, 7.814, 18.426], [3.527, -0.048, 17.078], [1.609, 6.663, 22.255], [10.377, 1.108, 19.184], [10.36, 5.51, 22.683], [10.363, 9.324, 21.156], [10.362, 0.258, 22.684], [1.61, 5.19, 20.867], [5.188, 8.03, 18.583], [10.346, 3.713, 19.026], [8.869, 0.791, 17.229], [1.594, 2.291, 14.912], [3.362, 2.704, 22.634], [1.612, 1.409, 22.26], [5.292, 2.88, 14.755], [6.377, 7.67, 14.889], [7.939, 8.805, 16.635], [10.445, 5.208, 15.938], [8.496, 3.383, 16.807], [6.681, 5.282, 15.379], [2.861, 0.742, 15.387], [5.177, 1.289, 16.844], [1.209, 8.97, 14.692]]}, "run_times": ["melt and quench of 2 cells with the learned potential PET-MAD, 64 runs (153 atoms): 1,863 to 4,908 s each on 4 vCPUs (AMD EPYC, Intel Xeon).", "r²SCAN relaxation, 128 runs (153 atoms): 119 to 816 s each on 16 vCPUs (AMD EPYC, Intel Xeon).", "HSE06 single point, 4 runs (153 atoms): 329 to 444 s each on 16 vCPUs (AMD EPYC)."]}